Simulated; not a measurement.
{"formula": "CaGd2Te4", "space_group": "P2/m", "property": "band gap", "method": {"name": "HSE06, without phonons or spin–orbit coupling, but for the values that name the coupling", "program": "dft", "known_error": "In our tests on 150 semiconductors to which it gave 1 to 4 eV, HSE06 missed the measured gap by 0.3 eV on average, and was up to about 1 eV too narrow in ionic ones."}, "notes": ["Whether the gap is direct is judged in the zone of the magnetic cell, which is twice as large as the crystal's primitive cell and folds its bands.", "That is with the moments along c, and is only an estimate, since a magnet's band edges may be other states in the two methods.", "The remaining notes are on the crystal's structure and ground state.", "r²SCAN+rVV10 can choose the wrong magnetic order, or give one to a crystal that really has none."], "caution": "The crystal's structure or ground state is in some doubt; see the notes after the results.", "values": {"band_gap_eV": 1.22, "gap_type": "direct", "least_direct_gap_eV": 1.22, "band_gap_with_spin_orbit_eV": 0.96}, "structure": {"cell": {"a": 7.562, "b": 4.417, "c": 7.663, "beta": 108.24}, "sites": [["Ca", "1a", 0, 0, 0], ["Gd", "1f", 0, 0.5, 0.5], ["Gd", "1g", 0.5, 0, 0.5], ["Te", "2m", 0.2475, 0, 0.7423], ["Te", "2n", 0.2588, 0.5, 0.2505]], "relaxed_in": "r²SCAN+rVV10", "starting_structure": "a calculated one, made by putting other elements into a structure from the Materials Project or the Crystallography Open Database and relaxing it with the learned potential PET-OMat"}, "ground_state": {"method": "r²SCAN+rVV10", "program": "dft", "energy_above_hull_meV_per_atom": 20, "band_gap_eV": 0.95, "band_gap_with_spin_orbit_eV": 0.68, "magnetic_order": "antiferromagnetic", "kind_of_order_is_decided_in_this_method": false}, "notes_on_the_results": {"notes": ["The gap with spin–orbit coupling is HSE06's, less the 0.26 eV that the coupling takes from the gap in r²SCAN+rVV10 on this structure.", "The remaining notes are on the crystal's structure and ground state.", "Learned potentials relaxed some other structures of this formula and put them higher, and DFT didn't calculate them, so one may still be lower.", "The magnetic order is undecided, since the lowest states are too close to rank with confidence.", "The gap depends on the order: in r²SCAN+rVV10 and on the same k-points, another state, with a net moment of 14.0 μB per formula unit, has a gap that is 0.35 eV narrower."]}, "run_times": {"this_property": ["HSE06 single point with band energies (14 atoms, 24 k-points, bands at 3 k-points, spin-polarised): 77 s on 16 vCPUs (AMD EPYC).", "PBEsol+U single point (14 atoms, 6 k-points, spin-polarised): 10 s on 4 vCPUs (AMD EPYC).", "HSE06 single point (14 atoms, 24 k-points, spin-polarised): 6.0 min on 16 vCPUs (AMD EPYC).", "Together these used 2.0 vCPU-hours."]}}